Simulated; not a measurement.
{"formula": "CaPdSi", "space_group": "Imm2", "property": "orbital make-up of the electronic states", "method": {"name": "r²SCAN, with Löwdin's projections of the states", "program": "our DFT code", "known_error": "In our tests on 61 crystals, our DFT code and VASP agreed within 0.05 eV on a centre and 1 point on a share nine times in ten, but another choice of orbitals often changes a share by 10 to 60% of itself, and typically moves a centre by 0.1 eV, or by 0.3 for an early metal's d and 0.7 for a metal's p."}, "notes": ["Our DFT code projects the states on free atoms' orbitals, made orthogonal by Löwdin's method, and our own script averages over energy, so counts and shares are approximate.", "A shell's centre is the mean energy of the middle 80% of its filled states, over all its element's atoms, and its marks are the means around their 10% and 90% points. Its count includes its share of the bonds, so a formally empty shell has one too.", "Energies are from the Fermi level, and states are counted down to −12 eV, or −17 for Si 3p. A shell may have gaps between its marks, so its centre is a mean and needn't be a level. Weight in a distant band can pull a mark far out, and the centre too.", "Densities of states are of both spins, and are converged to about 5%, except beside narrow peaks and in dips. Those at the Fermi level are averaged over about 0.1 eV, so beside a steep edge they take in its tail.", "The rest of the states lies in shells that aren't named, such as most elements' outer s, or in no orbital, as between the atoms. Most metals' empty p shells aren't projected on, so their neighbours' counts and shares take in part of that weight.", "The empty d shell of Ca is projected on for the shares, and not for the counts.", "The d shell of Ca is wide enough to take in part of the neighbours' states, so its weight at the Fermi level can be too high."], "caution": "The crystal's structure or ground state is in some doubt; see the notes after the results.", "structure": {"cell": {"a": 4.323, "b": 7.164, "c": 7.36}, "sites": [["Ca", "2a", 0, 0, 0], ["Ca", "2b", 0, 0.5, 0.1073], ["Pd", "4d", 0, 0.2054, 0.3932], ["Si", "4d", 0, 0.3239, 0.7207]], "relaxed_in": "r²SCAN", "starting_structure": "a calculated one from the Open Quantum Materials Database"}, "values": {"filled_shells": {"Pd 4d": {"electrons_per_atom": 9.5, "centre_eV": -3.22, "lower_mark_eV": -4.4, "upper_mark_eV": -1.8}, "Si 3p": {"electrons_per_atom": 3.3, "centre_eV": -2.69, "lower_mark_eV": -5.2, "upper_mark_eV": -0.5}}, "states_at_the_fermi_level_per_eV_per_atom": 0.38, "mean_states_per_eV_per_atom_in_ranges_from_the_fermi_level": {"−1.5 to 0 eV": 0.51, "−0.3 to 0 eV": 0.4, "0 to 0.3 eV": 0.32, "0 to 1.5 eV": 0.38}, "shares_at_the_fermi_level_percent": {"Si 3p": 45, "Ca 3d": 23, "Pd 4d": 19, "the rest": 13}, "states_at_the_fermi_level_per_eV_per_atom_of_its_element": {"Ca 3d": 0.26, "Pd 4d": 0.22, "Si 3p": 0.52}}, "ground_state": {"method": "r²SCAN", "program": "our DFT code", "energy_above_hull_meV_per_atom": 24, "magnetic_order": "none"}, "notes_on_the_results": {"notes": ["Within 1.5 eV of the Fermi level the density of states, per eV and atom and averaged over about 0.1 eV, is highest (0.81) at +1.30 eV. It stays above half of that from +1.07 to +1.48 eV. Within 1.5 eV of the Fermi level it is lowest (0.21) at +0.70 eV.", "The remaining notes are on the crystal's structure and ground state.", "Another structure of this formula, one from the Materials Project in space group P2_1/c, lies 16 meV per atom below the crystal."]}, "run_times": {"this_property": ["Our DFT code, r²SCAN single point with density of states, 2 runs (6 atoms, 10×10×10 k-mesh, 18×18×18 k-mesh for the density of states): 36 to 38 s each on 16 vCPUs (AMD EPYC).", "Of these, the runs added for the analysis of the shells (methods run: r²SCAN) used 9.6 vCPU-minutes.", "Of these, the runs added for the analysis of the Fermi level (methods run: r²SCAN) used 10 vCPU-minutes.", "A calculation may also rest on runs that weren't added for it."]}}